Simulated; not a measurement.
{"formula": "K6Ge2O7", "space_group": "P2_1/c", "property": "spin–orbit splittings at the band edges", "method": {"name": "r²SCAN with spin–orbit coupling", "program": "dft", "known_error": "In our tests on 11 semiconductors with no atom heavier than tellurium, r²SCAN's split-off energies were typically 5% under the measured ones (in Carrier and Wei, arXiv:cond-mat/0403409), while its gaps are usually too narrow, and its spin splittings have had only one test against measurement (Sakano et al., arXiv:1205.3005)."}, "notes": ["The bands, and so the gap, were made self-consistent with spin–orbit coupling, with no atom moved.", "The crystal has an inversion, which with time reversal keeps every level twofold, so no band's spins are split.", "Coordinates of k are in the reciprocal axes of the conventional cell.", "The remaining notes are on the crystal's structure and ground state.", "The gap in r²SCAN is typically 20 to 30% too narrow, by our tests."], "structure": {"cell": {"a": 6.528, "b": 9.082, "c": 11.119, "beta": 124.14}, "sites": [["K", "4e", 0.0964, 0.2107, 0.2201], ["K", "4e", 0.2932, 0.5266, 0.0442], ["K", "4e", 0.4539, 0.1494, 0.0761], ["Ge", "4e", 0.1852, 0.6426, 0.6315], ["O", "2a", 0, 0, 0], ["O", "4e", 0.0098, 0.2037, 0.4353], ["O", "4e", 0.2511, 0.5872, 0.8], ["O", "4e", 0.4508, 0.6632, 0.6301]], "relaxed_in": "r²SCAN", "starting_structure": "a calculated one from the Materials Project"}, "values": {"r²SCAN_gap_without_the_coupling_eV": 3.86, "r²SCAN_gap_with_the_coupling_eV": 3.86, "valence_top_at": "near k = (0.21, 0.04, 0.08)", "conduction_bottom_at": "Γ", "valence_spin_splitting_meV": 0, "valence_spin_splitting_coefficient_α_eV_Å": 0, "conduction_spin_splitting_meV": 0, "conduction_spin_splitting_coefficient_α_eV_Å": 0}, "ground_state": {"method": "r²SCAN", "program": "dft", "energy_above_hull_meV_per_atom": 0, "magnetic_order": "none"}, "notes_on_the_results": {"notes": ["Without the coupling, neither edge is a threefold level that lies clear of the other bands, so no split-off energy is given.", "The remaining notes are on the crystal's structure and ground state.", "The crystal's relaxation began in space group Pc with 30 atoms in the primitive cell, and ended within 0.03 Å of the higher symmetry of space group P2_1/c."]}, "run_times": {"this_property": ["r²SCAN+SOC single point with band energies (30 atoms, 16 k-points, with a search for the band edges over many further k-points): 73 s on 16 vCPUs (AMD EPYC)."]}}